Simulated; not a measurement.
{"property": "core-level binding energies and their shifts (XPS)", "surface": "hydroxylated monoclinic HfO₂(-111), with 2.3 terminal OH and 2.3 bridging OH per nm²", "species": "Sn(NMe2)4 (tetrakis(dimethylamido)tin), adsorbed whole. 2 of its N are each bonded to 1 Hf of the surface; its Sn is bonded to 1 O of the surface.", "structure_from": "r²SCAN+rVV10 in our DFT code relaxed it, after a search with a learned potential. It's the lowest structure found in which the adsorbate stays whole, but the search also met a lower product of a reaction. In that functional it lies at -2.40 eV from the clean slab and the free adsorbate.", "series": ["Core levels after adsorption of the compounds M(NMe2)4 on hydroxylated monoclinic HfO₂(-111), with 2.3 terminal OH and 2.3 bridging OH per nm², changing the central atom M", "Core levels after adsorption of Sn(NMe2)4 on hydroxylated crystalline oxides, changing the oxide", "Core levels after adsorption of Sn(NMe2)4 on hydroxylated HfO₂, changing its form and face", "Core levels after adsorption of Sn(NMe2)4 on the metals, nitrides and oxides that meet in selective deposition, changing the surface", "Core levels after adsorption of Sn(NMe2)4 on monoclinic HfO₂(-111), changing how the surface is ended"], "slab": "The slab was cut from the bulk crystal, with 3 trilayers, of which the lowest is held. Water was split on it, at places that were sought with the learned potential PET-MAD and ranked in r²SCAN+rVV10. Its back has the same ending, which is held too. Here its cell has 36 H, 78 O, 36 Hf, Sn, 8 C and 4 N in all, on 1.31 nm², which makes 0.76 of the added species per nm². A terminal OH can lean over to bridge two Hf at almost no change of energy, so an adsorbate can move it. On the like face of ZrO₂ every OH is bridging.", "definition": "A binding energy is the energy that takes one electron out of that atom's core shell, with the other electrons relaxed and the nuclei held, as in the main line of an X-ray photoelectron spectrum (XPS). It counts from the clean face's vacuum level, with the substrate's own lines held where they are on the clean face, as spectra are aligned in practice. A measured spectrum counts from the sample's Fermi level, and so lies several eV lower, so it's the distances between the lines here, the substrate's included, that compare with one. A shift is this line less the other, so that a positive one is a higher binding energy. Its initial-state part is the change in the depth of the shell's Kohn–Sham level without a hole, and its final-state part is the rest, which is negative where the hole is better screened. Satellites, multiplets and vibrations are left out.", "method": "Plane-wave PAW DFT in VASP 6.6.1, in r²SCAN, HSE06 and PBEsol, all on that one structure, with a cutoff of 450 eV, real-space projectors, Gaussian smearing of 0.05 eV, the Γ point, and the Coulomb kernel cut off across the vacuum. The PAW files are H, O, Hf_sv_GW, Sn_d, C and N_GW. Each energy is the difference of two self-consistent total energies, with and without the hole (ΔSCF). The hole is spherical and has no spin, and the rest of the core is frozen. The runs have no spin. The electron leaves the slab. Our own classical correction turns the thin slab, with a hole in every cell, into a thick solid with one hole. It treats the hole as a charge in a layered dielectric (after Komsa and Pasquarello, Phys. Rev. Lett. 110, 095505, 2013), whose permittivity is the slab's own answer to a field in r²SCAN. With a hole the bands' fillings are held, with few or no empty bands, so VASP's warnings of too few bands and of their order are expected. The energy is minimised until a step gains under 3 meV, or for at most 16 steps (twice, if those still gain over 30), in PBEsol from the ground state's orbitals, and then in each other functional from the last one's. That aims at the state which grows out of the ground state, though where the hole pulls an empty level down, electrons can drift into it. Charges are Bader's, from critic2, and count the hole's own. They're only a rough guide to a shift, since a hole makes its atom's basin swell, and the border between two atoms of one element moves easily. So a species' gain of Bader electrons overstates what the hole draws from the slab, most of all where its atom is bonded to the surface. A bond here is a distance within about 0.4 Å of the sum of two covalent radii.", "scale": "The calculation gives only differences, so each functional is made to match one measured line of each element, which no shift depends on: Sn 3d5/2 at 484.9 eV from the Fermi level in white tin (as given by the X-Ray Data Booklet), with HSE06 made to match r²SCAN on SnMe4 gas instead; N 1s at 405.52 eV in NH3 gas (as given by Jana and Herbert, 2023); C 1s at 290.84 eV in CH4 gas (as given by Wang and Chong, 2025); Hf 4f7/2 at 14.2 eV from the Fermi level in hafnium (as given by the X-Ray Data Booklet), with HSE06 made to match r²SCAN on HfCl4 gas instead; O 1s at 539.9 eV in H2O gas (as given by Ozaki et al., 2016). ", "known_errors": "Our lab check was on OH, water and small molecules on oxides, half of them on TiO₂. r²SCAN missed 14 measured shifts between two lines of one element in one sample by 0.30 eV on average, or 11% of their mean size (HSE06 by 0.31 eV and PBEsol by 0.29 eV), and by 1.1 at most, and had the right sign in 14 of the 14 of 0.2 eV or more. It missed 4 distances between lines of unlike elements by 0.34 eV on average, or 0.16% (HSE06 by 0.26 eV and PBEsol by 0.53 eV), and by 0.5 at most. That met our own marks. It had no case like this one, with such a species on this sort of substrate, so these values' errors may be larger. A transition metal's own line in a compound is less sure: r²SCAN missed 6 measured shifts of Ti, Cr, Fe and Co between gases by 0.45 eV on average, or 18% (HSE06 by 0.30 eV). The scale of Sn and Hf is set in a metallic crystal, and carries over to other materials less well. On such scales r²SCAN's binding energies of gases were off from measurements by -0.1 to +0.1 eV for Sn, -1.2 to -0.3 eV for Ti, -1.1 to -0.3 eV for Cr, +0.3 to +0.4 eV for Fe and +0.2 to +0.9 eV for Co (at most 0.3%), and no other element was tested. A distance between such a line and another element's has that error too, and shifts between like compounds should be surer. On the molecules by which we chose the PAW files, r²SCAN's shifts differed on average from those of all-electron PySCF, whose whole core relaxes, by 0.03 eV for Sn (1%; 5 molecules; 0.17 eV in the final-state part alone), 0.04 eV for N (1%; 8 molecules; 0.02 eV in the final-state part alone), 0.05 eV for C (1%; 10 molecules; 0.03 eV in the final-state part alone), 0.04 eV for Hf (2%; 3 molecules; 0.25 eV in the final-state part alone) and 0.03 eV for O (2%; 8 molecules; 0.05 eV in the final-state part alone). In tests on a few insulators and semiconductors, a line moved by 0.03 eV on average and 0.16 at most with the holes twice as far apart, at the same coverage (21 holes, in PBEsol); by 0.03 eV on average and 0.10 at most with a thicker slab (9 holes, in PBEsol); by 0.01 eV on average and 0.08 at most with a finer k-mesh (15 holes, in PBEsol); by 0.03 eV on average and 0.13 at most with a cutoff of 600 eV and exact projectors (9 holes, in r²SCAN). Between our thin slabs of one compound, the distance of the substrate's own lines from each other varies by up to about 0.4 eV (0.7 in SrTiO₃). No shift of a surface species from a free molecule was checked against measurements, and such a one also has the error of the face's vacuum level. The lines are for this coverage, and include the field of the species in the other cells. In three PBEsol tests outside metals, a quarter of the coverage moved a line by 0.14 to 0.37 eV, or 14 to 27% of the species' change to the vacuum level. A line also depends on its structure: bonds 0.02 Å shorter moved one molecule's Hf 4f by 0.22 eV.", "substrate": {"about": "Its own lines are of a hole on one atom near the clean slab's middle, which is only 5 Å under its outermost atoms, moved by their initial-state shifts to the mean of that element's atoms there.", "binding_energy_eV": {"Hf 4f7/2": {"r²SCAN": 21.33, "HSE06": 21.31, "PBEsol": 20.97}, "O 1s": {"r²SCAN": 535.2, "HSE06": 535.2, "PBEsol": 535.35}}, "standard_deviation_of_those_atoms'_levels_in_r²SCAN_eV": {"Hf": 0.05, "O": 0.21}, "electronic_permittivity_in_the_slab's_middle_in_r²SCAN": 4.5, "change_of_the_vacuum_level_from_the_clean_face's_in_r²SCAN_eV": -0.35}, "lines": [{"line": "Sn 3d5/2", "atom": "Sn1", "which_is": "Sn in Sn(NMe2)4, bonded to 4 N, and to O of the surface", "atoms_like_it_with_itself": 1, "bond_lengths_ang": {"N": [2.07, 2.08, 2.15, 2.16], "surface O": [2.36]}, "height_over_the_clean_face's_outermost_heavy_atom_ang": 1.4, "binding_energy_eV": {"r²SCAN": 491.24, "HSE06": 491.38, "PBEsol": 491.0}, "shifts": [{"from": "free Sn(NMe2)4's Sn bonded to 4 N", "eV": {"r²SCAN": -0.23, "HSE06": -0.2, "PBEsol": -0.33}, "initial-state_part_in_r²SCAN_eV": 0.79, "final-state_part_in_r²SCAN_eV": -1.02}], "in_r²SCAN": {"bader_charge_without_and_with_the_hole_e": [2.19, 2.37], "species'_gain_of_bader_electrons_with_the_hole": 0.21, "correction_for_the_hole's_images_already_included_eV": 2.84}}, {"line": "N 1s", "atom": "N2", "which_is": "N in Sn(NMe2)4, bonded to 2 C and Sn, and to Hf of the surface", "atoms_like_it_with_itself": 2, "bond_lengths_ang": {"C": [1.47, 1.48], "Sn": [2.15], "surface Hf": [2.48]}, "height_over_the_clean_face's_outermost_heavy_atom_ang": 0.7, "binding_energy_eV": {"r²SCAN": 403.2, "HSE06": 403.31, "PBEsol": 403.33}, "shifts": [{"from": "free Sn(NMe2)4's N bonded to 2 C and Sn", "eV": {"r²SCAN": -0.18, "HSE06": -0.14, "PBEsol": -0.21}, "initial-state_part_in_r²SCAN_eV": 1.1, "final-state_part_in_r²SCAN_eV": -1.28}], "in_r²SCAN": {"bader_charge_without_and_with_the_hole_e": [-1.26, -1.19], "species'_gain_of_bader_electrons_with_the_hole": 0.19, "range_of_the_like_atoms'_initial-state_shifts_from_this_one_eV": [0.0, 0.17], "correction_for_the_hole's_images_already_included_eV": 2.77}}, {"line": "C 1s", "atom": "C3", "which_is": "C in Sn(NMe2)4, bonded to 3 H and N", "atoms_like_it_with_itself": 8, "bond_lengths_ang": {"H": [1.09, 1.1, 1.1], "N": [1.45]}, "height_over_the_clean_face's_outermost_heavy_atom_ang": 4.2, "binding_energy_eV": {"r²SCAN": 290.4, "HSE06": 290.44, "PBEsol": 290.38}, "shifts": [{"from": "free Sn(NMe2)4's C bonded to 3 H and N", "eV": {"r²SCAN": -0.57, "HSE06": -0.55, "PBEsol": -0.57}, "initial-state_part_in_r²SCAN_eV": 0.28, "final-state_part_in_r²SCAN_eV": -0.85}], "in_r²SCAN": {"bader_charge_without_and_with_the_hole_e": [0.37, -0.76], "species'_gain_of_bader_electrons_with_the_hole": 0.14, "range_of_the_like_atoms'_initial-state_shifts_from_this_one_eV": [-0.26, 0.31], "correction_for_the_hole's_images_already_included_eV": 3.14}}, {"line": "N 1s", "atom": "N4", "which_is": "N in Sn(NMe2)4, bonded to 2 C and Sn", "atoms_like_it_with_itself": 1, "bond_lengths_ang": {"C": [1.44, 1.45], "Sn": [2.08]}, "height_over_the_clean_face's_outermost_heavy_atom_ang": 2.5, "binding_energy_eV": {"r²SCAN": 402.33, "HSE06": 402.39, "PBEsol": 402.5}, "shifts": [{"from": "free Sn(NMe2)4's N bonded to 2 C and Sn", "eV": {"r²SCAN": -1.05, "HSE06": -1.06, "PBEsol": -1.05}, "initial-state_part_in_r²SCAN_eV": -0.16, "final-state_part_in_r²SCAN_eV": -0.89}], "in_r²SCAN": {"bader_charge_without_and_with_the_hole_e": [-1.3, -1.2], "species'_gain_of_bader_electrons_with_the_hole": 0.13, "correction_for_the_hole's_images_already_included_eV": 2.93}}, {"line": "N 1s", "atom": "N5", "which_is": "N in Sn(NMe2)4, bonded to 2 C and Sn", "atoms_like_it_with_itself": 1, "bond_lengths_ang": {"C": [1.44, 1.45], "Sn": [2.07]}, "height_over_the_clean_face's_outermost_heavy_atom_ang": 3.1, "binding_energy_eV": {"r²SCAN": 402.8, "HSE06": 402.88, "PBEsol": 402.96}, "shifts": [{"from": "free Sn(NMe2)4's N bonded to 2 C and Sn", "eV": {"r²SCAN": -0.58, "HSE06": -0.56, "PBEsol": -0.59}, "initial-state_part_in_r²SCAN_eV": 0.22, "final-state_part_in_r²SCAN_eV": -0.8}], "in_r²SCAN": {"bader_charge_without_and_with_the_hole_e": [-1.28, -1.19], "species'_gain_of_bader_electrons_with_the_hole": 0.15, "correction_for_the_hole's_images_already_included_eV": 3.0}}, {"line": "Hf 4f7/2", "atom": "Hf6", "which_is": "surface Hf bonded to 6 O, and to N of the species", "atoms_like_it_with_itself": 2, "bond_lengths_ang": {"O": [2.05, 2.12, 2.14, 2.15, 2.18, 2.19], "species N": [2.38]}, "height_over_the_clean_face's_outermost_heavy_atom_ang": -1.5, "binding_energy_eV": {"r²SCAN": 21.3, "HSE06": 21.3, "PBEsol": 20.93}, "shifts": [{"from": "the substrate's own line", "eV": {"r²SCAN": -0.03, "HSE06": -0.01, "PBEsol": -0.04}, "initial-state_part_in_r²SCAN_eV": -0.05, "final-state_part_in_r²SCAN_eV": 0.02}], "in_r²SCAN": {"bader_charge_without_and_with_the_hole_e": [2.65, 2.78], "range_of_the_like_atoms'_initial-state_shifts_from_this_one_eV": [0.0, 0.18], "correction_for_the_hole's_images_already_included_eV": 2.52}}, {"line": "O 1s", "atom": "O7", "which_is": "surface O bonded to H and Hf, and to Sn of the species", "atoms_like_it_with_itself": 1, "bond_lengths_ang": {"H": [0.96], "Hf": [2.11], "species Sn": [2.36]}, "height_over_the_clean_face's_outermost_heavy_atom_ang": 0.1, "binding_energy_eV": {"r²SCAN": 536.56, "HSE06": 536.53, "PBEsol": 536.54}, "shifts": [{"from": "the substrate's own line", "eV": {"r²SCAN": 1.36, "HSE06": 1.33, "PBEsol": 1.2}, "initial-state_part_in_r²SCAN_eV": 0.59, "final-state_part_in_r²SCAN_eV": 0.77}], "in_r²SCAN": {"bader_charge_without_and_with_the_hole_e": [-1.32, -0.83], "correction_for_the_hole's_images_already_included_eV": 2.68}}], "agreement_of_the_functionals": {"shifts_whose_sign_they_agree_on": 6, "shifts_whose_sign_they_disagree_on": 0, "other_shifts_within_0.1_eV_of_zero_in_one_or_more": 1, "their_mean_span": "0.06 eV, or 11% of the shifts' mean size"}, "clean_face's_top_atoms'_binding_energies_in_r²SCAN_eV": ["O bonded to H and Hf, 0.0 Å deep: 535.96", "Hf bonded to 7 O, 1.9 Å deep: 21.28", "Hf bonded to 7 O, 2.2 Å deep: 21.59", "O bonded to H and 2 Hf, 0.6 Å deep: 536.22", "O bonded to 3 Hf, 1.3 Å deep: 534.75", "O bonded to 3 Hf, 1.2 Å deep: 535.15", "Hf bonded to 6 O, 1.9 Å deep: 21.52", "O bonded to 4 Hf, 2.8 Å deep: 535.51", "O bonded to 3 Hf, 2.0 Å deep: 534.75", "O bonded to 3 Hf, 1.7 Å deep: 535.11", "O bonded to 3 Hf, 3.2 Å deep: 535.19"], "structure": {"about": "In Å, with z along the outward normal. The atoms with lines are numbered, and the rest of the species and the slab's nearest atoms follow.", "cell_ang": [[11.87, 0.0, 0.0], [-4.945, 11.033, 0.0], [0.0, 0.0, 26.0]], "atoms": ["Sn1 0.00 0.00 0.00", "N2 0.00 -2.04 -0.67", "C3 -0.95 -0.82 2.76", "N4 1.77 -0.13 1.09", "N5 -1.22 0.10 1.66", "Hf6 0.91 1.98 -2.94", "O7 -2.00 0.08 -1.26", "C -2.63 0.43 1.64", "H -2.95 0.77 2.64", "H -3.28 -0.44 1.39", "H -2.85 1.24 0.95", "H 0.06 -1.21 2.70", "H -1.65 -1.67 2.78", "H -1.05 -0.30 3.73", "C 1.12 -2.84 -0.16", "C -1.20 -2.62 -0.03", "H 2.06 -2.59 -0.63", "H 0.93 -3.90 -0.39", "H 1.24 -2.75 0.92", "H -1.01 -2.80 1.03", "H -2.06 -1.97 -0.10", "H -1.44 -3.58 -0.50", "C 1.92 0.56 2.35", "C 3.06 -0.46 0.54", "H 2.62 1.41 2.27", "H 0.97 0.94 2.71", "H 2.33 -0.11 3.12", "H 3.73 0.42 0.49", "H 2.99 -0.85 -0.48", "H 3.57 -1.22 1.16", "C -1.02 2.78 -0.30", "N 0.22 2.04 -0.66", "C 1.29 2.71 0.11", "H -1.24 2.63 0.76", "H -1.87 2.47 -0.89", "H -0.87 3.85 -0.46", "H 2.20 2.13 0.11", "H 0.98 2.87 1.15", "H 1.50 3.69 -0.33", "H -2.80 0.24 -0.75", "H -3.12 -1.93 -1.65", "H 3.22 1.88 -1.63", "O 2.20 3.52 -3.33", "Hf -2.02 0.38 -3.35", "O 1.91 0.96 -4.50", "O -0.84 1.97 -4.18", "O 2.68 1.15 -2.04", "O 0.03 0.00 -2.72", "O -0.14 3.88 -2.65", "O -1.51 6.93 -1.44", "O -0.85 -3.74 -2.63", "Hf 0.39 -2.08 -3.12", "H -2.42 5.52 -1.66", "O -3.67 -2.62 -2.03", "O -3.15 2.20 -3.16", "O 2.45 -1.50 -3.03", "O 3.99 3.47 -1.38", "O -4.01 -0.17 -3.15", "H -0.64 6.86 -1.02", "O -2.98 4.78 -2.04", "O 1.54 -3.87 -3.26", "Hf -1.93 3.80 -3.66", "H 4.82 3.43 -0.90"]}, "run_times": ["the ground state of a slab in VASP, in PBEsol and then r²SCAN and then HSE06, with its answer to a field (163 atoms): 4,650 s on 16 vCPUs (AMD EPYC).", "a core hole of a slab in VASP, in PBEsol and then r²SCAN and then HSE06, 7 runs (163 atoms): 2,349 to 4,560 s each on 16 vCPUs (AMD EPYC, Intel Xeon)."]}